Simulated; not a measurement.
{"film": "amorphous In–Ga–Zn oxide (In:Ga:Zn = 5:1:3)", "defect": "one H in an oxygen vacancy", "method": "Plane-wave PAW DFT in VASP 6.6.1, with the potentials In_d, Ga_d_GW, Zn, O and H, at 450 eV, in a periodic amorphous cell of about 72 metal atoms, made self-consistent at the one k-point (¼, ¼, ¼). Each run begins with a rough one in PBEsol, which in a charged cell gives a BRMIX warning, as it starts from neutral atoms. Every run is a single point at a structure that r²SCAN relaxed in our DFT code, in a cell that a learned potential had quenched. A defect's structure is a minimum from a search about one site. It needn't be the lowest there, nor its charge the stable one. The cell has one defect for about 100 O, and a uniform background cancels any charge. Its O are matched to the perfect film's by the least movement, which also names any vacant site, and a distance from the defect is from the nearest of that site and its H. r²SCAN and LAK are meta-GGAs, and HSE06 is a screened hybrid. A shift is a core electron's binding energy, as XPS sees it, less its element's mean in the perfect cell. An initial-state shift has no hole, and is that of the depth of r²SCAN's 1s level, for the metals too. A shift with the hole comes from the cost in total energy of taking an electron from one atom's O 1s, In 3d, Ga 2p or Zn 2p shell and out of the cell, while the valence electrons relax, without spin, and the atoms and the other core electrons are held. That cost less the 1s level's depth is set against its mean over eight O, or two atoms of that metal, drawn at random from the perfect cell, and the difference is added to the initial-state shift. A defect's cell is aligned with the perfect one on the levels of the half of the atoms that lie furthest from the defect. The atoms described are any hydroxyl's O, the nearest metal to any H on metal and, where electrons are trapped, the nearby metal or pair of metals whose spheres gain most s electrons in r²SCAN. Beside an H, those must also match the metals that hold the electrons in our DFT code. If that leaves no O or no metal, the most changed one is added, which is that within 4 Å whose 1s level the defect moves most, up or down. In, Ga and Zn count as bonded to O within 2.65, 2.35 and 2.5 Å, and to H within 2.45, 2.2 and 2.25, and H to O within 1.3.", "film's_making": "The film is modelled by 6 cubic, periodic and stoichiometric cells of 168 atoms, with no surface and no hydrogen of their own. A learned potential cooled each from a melt, at 10 K/ps from 1,900 to 700 K, at no pressure. 2 more of this film's cells were dropped for beginning to crystallise. r²SCAN relaxed the cells to zero pressure, though a cube keeps a shear stress of about 1 GPa, and aged them: it put a vacancy (neutral, and +2) or a proton at each O, or a hydride beside each metal atom, relaxed, undid that and relaxed again, and kept any form that was over 0.04 eV lower with no O–O or metal–metal bond. A wider search can still find lower ones. A sputtered or ALD film isn't made so, and its structure may differ.", "known_errors": "An initial-state shift can have the wrong sign beside a defect: in our first 450 or so defects, r²SCAN's hole added 0.4 to 1.0 eV at a hydroxyl, and took 0.3 to 1.0 eV from a metal with trapped electrons, 0.2 ± 0.1 from a hydride's metal and 0.1 ± 0.2 from an O beside a vacancy. Beside a charged defect that was alone, with no free carriers, the shifts would be roughly 0.2 eV higher for each positive charge and lower for each negative one, which can be 100% of them, and that isn't added. The few drawn atoms leave the zero of the shifts with a hole unsure by about 0.04 eV, or 8% of a shift of 0.5 eV. In five defects' cells, a cutoff of 600 eV or four k-points moved r²SCAN's shifts by at most 0.01 eV, or 2% of their mean size. Between gases, such shifts were within about 5% of those of PySCF with all electrons, though each metal had only two or three gases. No larger cell was tried, and no second code has repeated a film.", "lab_check": "Against hydroxyls' measured O 1s shifts in eight crystalline hydroxides and oxyhydroxides, r²SCAN's were 14% (0.16 eV) off on average, mostly too small, which passes our bar of 25%. LAK's and HSE06's were 12% off. In amorphous InGaZnO₄, ZnGa₂O₄ and ZnAl₂O₄, seven separations of O 1s from a metal's line, less the same in that metal's own oxide, were 92% (0.23 eV) off in r²SCAN, which misses that bar, though the sources themselves scatter by 0.1 to 0.3 eV. The shifts of metal–metal bonds in GaSe and InSe had the right sign and were 33% too small, but are too few for a test. No shift at a vacancy or a hydride was checked.", "series": "XPS shifts: single H atoms in oxygen vacancies in amorphous In–Ga–Zn oxide (In:Ga:Zn = 5:1:3)", "cell": {"name": "cell 6, site 143", "atoms_with_no_defect": "In40 Ga8 Zn24 O96", "side_Å": 12.89, "film's_density_g/cm³": 6.31}, "charge": "−1", "hydrogen_is": "H on metal", "metals_about_the_vacant_site_in_the_perfect_film": "In2Zn2", "atoms_within_4_Å_of_the_defect_or_described_below,_by_their_numbers_in_this_cell,_xyz_in_Å": "the vacant site: 1.22 -0.34 0.91; H 167: 0.00 0.00 0.00; Zn 55: -1.03 -0.62 1.07; In 19: 2.17 -1.42 1.73; Zn 64: -0.08 -0.59 -1.62; In 39: 1.34 1.25 2.08; O 96: 0.74 1.01 -2.18; O 142: -1.83 1.18 1.29; O 90: -0.27 -1.84 2.38; O 141: -0.46 -2.42 -1.31; In 13: -2.39 1.32 -0.76; O 144: -2.13 -0.31 -2.04; Zn 69: 0.86 2.62 -1.12; O 147: 4.04 -1.14 0.40; O 103: 2.01 -3.28 0.68; O 101: -2.56 -1.79 0.75; O 74: 1.91 2.91 0.61; O 162: 0.08 0.71 3.88; O 154: -1.19 3.06 -0.66; O 161: 2.67 -2.17 -1.72; Ga 47: -0.30 -1.08 4.05; O 83: 2.74 1.46 3.59; O 125: 3.84 -1.65 3.03; In 23: 4.01 -0.32 -1.55; Zn 57: -1.24 3.36 1.24; O 164: 0.24 2.99 2.49; In 2: -2.51 -2.67 -1.36; O 120: 3.61 1.70 -1.41", "about_this_form": ["A wider search in r²SCAN has since found a lower form at this site and charge.", "In r²SCAN this form's highest filled level lies over the conduction edge or within 0.3 eV of it, so in a larger cell the band may take its electrons.", "Its H is bonded as at charge +1, and metals nearby trap the two further electrons. Except in Ga-rich films with no In, such forms nearly always lie over their site's form at +1 in HSE06, even with the Fermi level at the conduction edge."], "atoms": [{"line": "O 1s of atom 96", "is": "the most changed O within 4 Å", "neighbours_(and_how_many_O_each_metal_has)": "Ga at 1.88 Å (4 O), Zn at 1.89 Å (3 O), Zn at 1.93 Å (4 O)", "from_the_defect_Å": 2.51, "in_the_perfect_film": "Ga at 1.89 Å (4 O), Zn at 1.93 Å (4 O), Zn at 1.95 Å (4 O)", "moved_from_there_Å": 0.37, "initial-state_shift_in_r²SCAN_eV": -0.37, "of_which_the_change_from_the_perfect_film_eV": -0.82, "shift_with_the_hole_eV": {"r²SCAN": -0.23, "LAK": -0.24, "HSE06": -0.28}}, {"line": "Zn 2p of atom 55", "is": "the nearest metal to an H on metal", "neighbours": "O at 1.94, 1.94 and 1.98 Å; H at 1.62 Å; nearest metal Zn at 2.85 Å", "from_the_defect_Å": 1.62, "in_the_perfect_film": "O at 1.97, 1.99, 2.00, 2.12 and 2.26 Å; nearest metal Zn at 2.81 Å", "moved_from_there_Å": 0.3, "initial-state_shift_in_r²SCAN_eV": 0.55, "of_which_the_change_from_the_perfect_film_eV": 0.68, "shift_with_the_hole_eV": {"r²SCAN": 0.15, "LAK": 0.09, "HSE06": 0.13}}, {"line": "In 3d of atom 19", "is": "a metal with a share of the trapped electrons", "neighbours": "O at 2.12, 2.14, 2.31 and 2.56 Å; nearest metal In at 2.83 Å", "from_the_defect_Å": 1.66, "in_the_perfect_film": "O at 2.07, 2.11, 2.17, 2.19 and 2.29 Å; nearest metal Ga at 3.17 Å", "moved_from_there_Å": 0.79, "s_electrons_gained_in_r²SCAN": 0.15, "initial-state_shift_in_r²SCAN_eV": 0.48, "of_which_the_change_from_the_perfect_film_eV": 0.09, "shift_with_the_hole_eV": {"r²SCAN": -0.14, "LAK": -0.15, "HSE06": -0.15}}, {"line": "In 3d of atom 39", "is": "a metal with a share of the trapped electrons", "neighbours": "O at 2.07, 2.10, 2.26 and 2.29 Å; nearest metal In at 2.83 Å", "from_the_defect_Å": 1.98, "in_the_perfect_film": "O at 2.06, 2.08, 2.08, 2.15 and 2.22 Å; nearest metal Zn at 3.20 Å", "moved_from_there_Å": 0.23, "s_electrons_gained_in_r²SCAN": 0.11, "initial-state_shift_in_r²SCAN_eV": 0.03, "of_which_the_change_from_the_perfect_film_eV": 0.36, "shift_with_the_hole_eV": {"r²SCAN": -0.51, "LAK": -0.56, "HSE06": -0.53}}], "other_atoms_within_4_Å": {"columns": "the atom (and its neighbours), its distance from the defect in Å, its initial-state shift in r²SCAN, and the change in that from the perfect film, in eV", "rows": ["Zn 64 (3 O and 1 H, was 4 O) 1.72 0.40 0.06", "O 142 (In2Zn2, was In2Zn) 2.53 -0.14 -0.10", "O 90 (InGaZn2) 2.57 0.23 0.04", "O 141 (In2Zn, was In2Zn2) 2.79 -0.27 -0.20", "In 13 (5 O) 2.83 0.27 0.10", "O 144 (In3Zn, was In3) 2.96 0.27 0.50", "Zn 69 (4 O) 2.97 0.00 -0.18", "O 147 (In4, was In3) 2.97 0.00 0.35", "O 103 (In4) 3.06 0.23 0.02", "O 101 (InGaZn2) 3.21 0.05 0.27", "O 74 (In2Zn2) 3.34 0.29 -0.13", "O 162 (In3Ga) 3.34 -0.22 0.09", "O 154 (In2Zn2) 3.35 0.14 -0.06", "O 161 (In4, was In4Zn) 3.51 -0.08 -0.44", "Ga 47 (4 O, was 5 O) 3.56 -0.18 0.09", "O 83 (In3) 3.56 -0.75 -0.22", "O 125 (In4) 3.61 -0.28 -0.14", "In 23 (5 O) 3.73 0.10 0.04", "Zn 57 (5 O, was 4 O) 3.79 -0.15 -0.18", "O 164 (In2Zn2) 3.82 -0.23 0.04", "In 2 (6 O) 3.91 -0.33 -0.01", "O 120 (In2Zn) 3.91 -0.25 -0.14"]}, "initial-state_shifts_in_r²SCAN_of_the_cell's_95_O": {"mean_change_from_the_perfect_film_of_the_16_within_4_Å_eV": -0.06, "greatest_eV": {"here": 0.59, "at_the_same_sites_in_the_perfect_film": 0.65}, "number_over_+0.8_eV": {"here": 0, "at_the_same_sites_in_the_perfect_film": 0}}, "rough_addition_to_the_shifts_beside_the_defect_if_it_were_alone,_with_no_background_or_free_carriers,_as_a_point_charge_in_the_film's_calculated_static_permittivity_eV": -0.18, "mean_seconds_for_one_hole_on_16_vCPUs,_with_the_last_two_starting_from_r²SCAN's_orbitals": {"the start in PBEsol": 262, "r²SCAN": 428, "LAK": 555, "HSE06": 2584}, "run_times": ["r²SCAN ground state, with core levels and field gradients, in VASP, 2 runs (168 atoms): 642 to 766 s each on 16 vCPUs (AMD EPYC).", "single points with a core hole in r²SCAN, then LAK, then HSE06, in VASP, 4 runs (168 atoms): 3,334 to 4,308 s each on 16 vCPUs (AMD EPYC, Intel Xeon).", "LAK ground state, with core levels and field gradients, in VASP (168 atoms): 1,118 s on 16 vCPUs (AMD EPYC).", "HSE06 ground state, with core levels and field gradients, in VASP (168 atoms): 2,459 s on 16 vCPUs (Intel Xeon)."]}